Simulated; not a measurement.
{"formula": "Ce3InS6", "space_group": "P2_12_12", "property": "band gap", "method": {"name": "HSE06, without phonons or spin–orbit coupling", "program": "dft", "known_error": "We have no test on such magnets, and in our tests on 44 magnetic insulators of 3d metals HSE06 missed the measured gap by 0.7 eV on average."}, "notes": ["HSE06 with spin–orbit coupling isn't set up here for magnets.", "Spin–orbit coupling, which is left out, splits a partly filled f shell, and may change this gap markedly.", "The remaining notes are on the crystal's structure and ground state.", "r²SCAN leaves the 4f electron of trivalent Ce at the Fermi level, which can make an insulator a metal. A partly filled 4f shell has several states in r²SCAN, and a calculation can end in one that is up to 0.1 eV per atom above the lowest.", "r²SCAN can choose the wrong magnetic order, or give one to a crystal that really has none."], "caution": "The crystal's structure or ground state is in some doubt; see the notes after the results.", "structure": {"cell": {"a": 13.931, "b": 16.818, "c": 4.001}, "sites": [["Ce", "4c", 0.042, 0.2212, 0.2463], ["Ce", "4c", 0.1863, 0.6454, 0.2509], ["Ce", "4c", 0.2547, 0.3936, 0.2502], ["In", "2a", 0, 0, 0.7568], ["In", "2b", 0, 0.5, 0.7518], ["S", "4c", 0.021, 0.3975, 0.2517], ["S", "4c", 0.0927, 0.9188, 0.2525], ["S", "4c", 0.1136, 0.1122, 0.7483], ["S", "4c", 0.1083, 0.7473, 0.7512], ["S", "4c", 0.1824, 0.2867, 0.7504], ["S", "4c", 0.1876, 0.519, 0.7521]], "relaxed_in": "r²SCAN", "starting_structure": "a calculated one from the Open Quantum Materials Database"}, "values": {"band_gap_eV": 1.8, "gap_type": "direct", "valence_top_at": "Γ", "conduction_bottom_at": "Γ", "least_direct_gap_eV": 1.8, "band_gap_with_spin_orbit_eV": null}, "ground_state": {"method": "r²SCAN", "program": "dft", "energy_above_hull_meV_per_atom": 0, "band_gap_eV": 0.23, "magnetic_order": "ferrimagnetic", "kind_of_order_is_decided_in_this_method": false}, "notes_on_the_results": {"notes": ["Both edges belong to the majority spin.", "The remaining notes are on the crystal's structure and ground state.", "The crystal's relaxation moved far from the starting structure.", "The magnetic order is undecided, since the lowest states are too close to rank with confidence."]}, "run_times": {"this_property": ["HSE06 single point with band energies, with its SCF unconverged, 2 runs (40 atoms, 6 k-points, bands at 6 k-points, spin-polarised): 2.5 to 4.9 min each on 32 vCPUs (AMD EPYC).", "PBEsol+U single point, with its SCF unconverged, 2 runs (40 atoms, 4 k-points, spin-polarised): 9.1 to 16 min each on 4 vCPUs (AMD EPYC).", "PBEsol+U single point (40 atoms, 4 k-points, spin-polarised): 21 min on 16 vCPUs (AMD EPYC).", "PBEsol+U single point (40 atoms, 4 k-points, spin-polarised): 2.7 min on 4 vCPUs (AMD EPYC).", "PBEsol+U search for the lowest filling of the orbitals (40 atoms, 4 k-points, spin-polarised, light settings): 13 min on 16 vCPUs (AMD EPYC).", "HSE06 single point with band energies (40 atoms, 6 k-points, bands at 6 k-points, spin-polarised): 50 min on 32 vCPUs (AMD EPYC).", "Together these used 41 vCPU-hours."]}}